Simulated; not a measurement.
{"material": "amorphous Al₅₂Zr₂₁P₁₅Sr₁₂ oxide", "family": "silicate glasses and oxynitrides", "design": {"base": "Al", "second": "Sr", "second_percent": 12, "third": "P", "third_percent": 15, "fourth": "Zr", "fourth_percent": 21, "nitrogen": 0}, "nominal_atomic_percent": {"Al": 19.29, "O": 62.89, "P": 5.57, "Sr": 4.45, "Zr": 7.79}, "method": "The learned potential PET-MAD-S 1.6 cooled 6 melts of about 102 atoms (starting temperature 3200 to 4100 K) at 71 to 89 K/ps, with its pressure corrected to DFT's, to 45% of their starting temperature, and then to 300 K in a few ps. r²SCAN+rVV10 then relaxed each glass's atoms and volume at 0 K. Springs kept the hot anions from pairing. So fast a quench leaves more disorder than a real glass has, and the composition may really crystallise or unmix. VASP then calculated the cells in r²SCAN+rVV10 at one k-point, without spin. A cell counts as relaxed if no force is over 0.15 eV/Å. A learned potential proposes how the ions follow a strain or a field, and directions in which it slides are pinned. That can leave one cell's modulus a fifth too high. The moduli are Voigt's averages, an upper bound. Neighbours are counted within 1.32 times the cation's usual distance to its three nearest anions, and their means are over the cations. The mean bond length averages each kind of bond's median. The formation energy is from the elements' crystals and molecules, whose runs had their own cutoff and k-meshes, with no correction. The electrons' responses are plain r²SCAN's. The spectrum is of independent electrons on a finer mesh, with the empty bands raised by HSE06's shift. Tauc's line is fitted where α is 30,000 to 200,000 per cm, and no gap is given where it ends well below the cells' lowest transitions. The index is at 633 nm, from ε∞ in a finite field, with that spectrum's dispersion.", "check_against_measurements": {"summary": "Against measurements on dense films and bulk glasses of oxides and oxynitrides, this method's mean error, and its root-mean-square error in a change, were: density 1% low and 5% (45 cases); Young's modulus 18% low and 21% (29 cases); index 1% high and 3% (34 cases); dielectric constant κ 3% low and 37% (76 cases); Tauc gap 13% low and 23% (31 cases, and 1 with no value). Over amorphous materials of all sorts, they were 1% high and 2% for 50 bond lengths, and 1% high and 13% for 53 coordination numbers. No formation energy or thermal conductivity was compared.", "properties": {"density": {"bar": "met", "least_change_taken_as_resolved": "12%"}, "Young's modulus": {"bar": "missed, with an error in a change of 21% (23% among films), against a bar of 11% and 64% for predicting no change", "least_change_taken_as_resolved": "26%"}, "refractive index": {"bar": "missed, with an error in a change of 4.1% among films, against a bar of 3.5% and 19% for predicting no change", "least_change_taken_as_resolved": "7%"}, "dielectric constant κ": {"bar": "missed, with an error in a change of 37% (45% among films), against a bar of 15% and 90% for predicting no change", "least_change_taken_as_resolved": "45%"}, "Tauc gap": {"bar": "missed, with an error in a change of 23%, against a bar of 9% and 39% for predicting no change", "least_change_taken_as_resolved": "26%"}, "mean bond length": {"bar": "missed, with an error in a change of 2.7% among films, against a bar of 2% and 22% for predicting no change", "least_change_taken_as_resolved": "4%"}, "mean coordination number": {"bar": "missed, with an error in a change of 13% (15% among films), against a bar of 10% and 69% for predicting no change", "least_change_taken_as_resolved": "17%"}}}, "density_g_per_cm3": {"mean": 3.715, "standard_error": 0.06, "cells": 6}, "youngs_modulus_gpa": {"mean": 99.286, "standard_error": 5.873, "cells": 6}, "refractive_index": {"mean": 1.745, "standard_error": 0.016, "cells": 4}, "static_dielectric_constant": {"mean": 10.6, "standard_error": 0.536, "cells": 4}, "tauc_gap_ev": {"mean": 5.73, "standard_error": 0.094, "cells": 4}, "mean_coordination": {"mean": 5.137, "standard_error": 0.094, "cells": 6}, "mean_bond_length_angstrom": {"mean": 1.998, "standard_error": 0.016, "cells": 6}, "formation_energy_ev_per_atom": {"mean": -3.213, "standard_error": 0.005, "cells": 6}, "reuss_lower_bound_on_youngs_modulus_gpa": 86.813, "neighbours": {"Al": {"O": {"number": 4.432, "median_distance_angstrom": 1.792}}, "O": {"Al": {"number": 1.366, "median_distance_angstrom": 1.792}, "P": {"number": 0.355, "median_distance_angstrom": 1.534}, "Sr": {"number": 0.551, "median_distance_angstrom": 2.633}, "Zr": {"number": 0.76, "median_distance_angstrom": 2.125}}, "P": {"O": {"number": 4.0, "median_distance_angstrom": 1.534}}, "Sr": {"O": {"number": 7.815, "median_distance_angstrom": 2.633}}, "Zr": {"O": {"number": 6.191, "median_distance_angstrom": 2.125}}}, "spectrum": {"note": "Near and below the gap it includes the defect states that so fast a quench leaves.", "photon_energy_ev": [4.7, 5.2, 5.7, 6.2, 6.7, 7.2, 7.7, 8.2, 8.7], "epsilon_2": [0.0, 0.0, 0.02, 0.181, 0.674, 1.387, 1.904, 2.03, 2.213]}, "notes_on_the_results": {"remarks": ["HSE06's highest filled and lowest empty levels at Γ, which may be a defect's, lie 5.44, 5.52, 5.56, 5.78 eV apart in the cells. It puts the six levels on each side of the gap 1.21 eV further apart, on average, than r²SCAN does.", "Tauc's line is fitted to the cells' mean r²SCAN spectrum of independent electrons, raised by that much, where α is 30,000 to 200,000 cm⁻¹. α first reaches 10,000 cm⁻¹ at 6.00 eV and 100,000 cm⁻¹ at 6.70 eV.", "The cells' own indices are 1.718, 1.776, 1.717, 1.767, and those cells' mean density is 3.673 g/cm³."]}, "run_times": ["melt and quench on the learned potential PET-MAD-S 1.6 (with VASP's single points, to correct its pressure), 6 runs (99 to 103 atoms): 5,131 to 6,832 s each on 4 vCPUs (AMD EPYC, Intel Xeon).", "r²SCAN+rVV10 relaxation in VASP, 6 runs (99 to 103 atoms): 432 to 1,910 s each on 16 vCPUs (AMD EPYC).", "r²SCAN response to a field in VASP, 4 runs (99 to 103 atoms): 690 to 1,632 s each on 16 vCPUs (AMD EPYC, Intel Xeon).", "r²SCAN+rVV10 force constants in VASP, 4 runs (99 to 103 atoms): 387 to 603 s each on 16 vCPUs (AMD EPYC, Intel Xeon).", "r²SCAN+rVV10 elastic constants in VASP, 6 runs (99 to 103 atoms): 519 to 915 s each on 16 vCPUs (AMD EPYC, Intel Xeon).", "HSE06 levels in VASP, 4 runs (99 to 103 atoms): 173 to 269 s each on 16 vCPUs (AMD EPYC).", "r²SCAN optical spectrum in VASP, 4 runs (99 to 103 atoms): 541 to 881 s each on 16 vCPUs (AMD EPYC)."]}